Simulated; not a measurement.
{"formula": "TiGeTe6", "space_group": "C2/m", "property": "lattice thermal conductivity", "of": {"temperature_K": 600}, "method": {"name": "the phonons' Boltzmann equation with three-phonon, four-phonon and isotope scattering, and wave-like tunnelling between branches, on forces from r²SCAN+rVV10", "program": "The DFT code, phono3py 4.13 and FourPhonon 1.3, with our own scripts for the force constants", "known_error": "In our test of r²SCAN+rVV10 near 300 K on 14 crystals of layers or chains, and none of molecules, it was typically a factor of 1.4 from the measured value, and mostly too high."}, "notes": ["The crystal is taken as perfectly ordered, and any mixing of its elements on one kind of site, as in a solid solution, would usually lower the conductivity, and greatly if their masses differ widely.", "The conductivity is a mean over directions, for the perfect lattice as it is at 0 K, whether or not that survives to this temperature.", "The force constants were fitted to the forces in 86 randomly displaced supercells, with Born charges found by perturbation theory with r²SCAN.", "The strongest bonds set the cubic forces' share, which says little of a loosely held atom.", "The carriers' medians are weighted by the heat that each mode carries, and that of the free path needn't be the product of the other two. These medians follow whichever modes still carry the heat, so more scattering can raise them.", "The carriers' speed along a direction is only its part that way, and the figures that name no direction are of the mean.", "Branches are counted from the lowest at each wavevector.", "The phonons' mesh has 450 wavevectors, and a listed mode's share of the heat is that of all its equivalent wavevectors together. The modes nearest Γ also stand for the longer waves that the mesh misses, so their shares, and those of the lowest frequencies, depend on the mesh. The four-phonon rates are sampled at random, so the lifetime and share of a mode that is scattered mostly that way can be far off.", "Tunnelling between branches is in the conductivity, and is left out of the shares of the heat and of the medians.", "An element's sites are numbered in the order in which the structure lists them.", "Wavevectors q are in the reciprocal axes of the conventional cell.", "The values leave out spin–orbit coupling."], "caution": "Some of these results are doubtful; see the notes after them.", "values": {"conductivity_W_per_m_K": 0.85, "conductivity_by_axis_W_per_m_K": {"a": 0.28, "b": 1.9, "c": 0.4}, "isotopically_pure_conductivity_W_per_m_K": 0.86, "conductivity_in_100_nm_grains_W_per_m_K": 0.72, "conductivity_by_axis_within_one_100_nm_grain_W_per_m_K": {"a": 0.2, "b": 1.6, "c": 0.33}, "frequency_below_which_heat_is_carried_in_100_nm_grains_cm-1": {"50%": 40, "90%": 93}, "percent_of_heat_by_the_lowest_three_branches_in_100_nm_grains": 41, "lattice_thermal_diffusivity_mm2_per_s": 0.62, "isochoric_heat_capacity_MJ_per_m3_K": 1.38, "heat_carriers": {"median_free_path_nm": 12, "median_speed_km_per_s": 1.4, "median_lifetime_ps": 7.1, "percent_of_heat_capacity_that_carries_half_the_heat": 1.5}, "heat_carriers_along_the_best_direction": {"median_speed_km_per_s": 1.4, "median_lifetime_ps": 5.1, "percent_of_heat_capacity_that_carries_half_the_heat": 1.8}, "heat_carriers_along_the_worst_direction": {"median_speed_km_per_s": 1.0, "median_lifetime_ps": 30, "percent_of_heat_capacity_that_carries_half_the_heat": 0.07}, "frequency_below_which_heat_is_carried_cm-1": {"50%": 32, "90%": 87}, "percent_of_heat_by_frequency_cm-1": {"0 to 20": 27, "20 to 40": 30, "40 to 60": 27, "60 to 80": 5, "80 to 100": 6, "100 to 120": 2, "over 120": 4}, "percent_of_heat_by_branch": {"1": 17, "2": 15, "3": 16, "4": 9, "5": 5, "6": 5, "7 to 48": 32}, "modes_that_carry_the_most_heat": [{"branch": 3, "at": "q = (1/5, 1/15, 0)", "equivalent_wavevectors": 4, "frequency_cm-1": 22, "speed_km_per_s": 3.0, "lifetime_ps": 19, "percent_of_heat": 2.8}, {"branch": 3, "at": "q = (0, 1/15, 0)", "equivalent_wavevectors": 2, "frequency_cm-1": 21, "speed_km_per_s": 3.4, "lifetime_ps": 19, "percent_of_heat": 2.3}, {"branch": 3, "at": "q = (1/5, 0, 0)", "equivalent_wavevectors": 2, "frequency_cm-1": 11, "speed_km_per_s": 2.1, "lifetime_ps": 48, "percent_of_heat": 1.7}, {"branch": 1, "at": "q = (1/5, 0, 0)", "equivalent_wavevectors": 2, "frequency_cm-1": 5, "speed_km_per_s": 1.0, "lifetime_ps": 180, "percent_of_heat": 1.5}, {"branch": 1, "at": "q = (1/5, 1/15, 0)", "equivalent_wavevectors": 4, "frequency_cm-1": 12, "speed_km_per_s": 1.6, "lifetime_ps": 35, "percent_of_heat": 1.4}, {"branch": 4, "at": "q = (0, 1/15, 1/3)", "equivalent_wavevectors": 4, "frequency_cm-1": 26, "speed_km_per_s": 2.5, "lifetime_ps": 11, "percent_of_heat": 1.3}, {"branch": 2, "at": "q = (1/5, 1/15, 0)", "equivalent_wavevectors": 4, "frequency_cm-1": 13, "speed_km_per_s": 1.9, "lifetime_ps": 21, "percent_of_heat": 1.3}, {"branch": 1, "at": "q = (0, 1/15, 1/3)", "equivalent_wavevectors": 4, "frequency_cm-1": 12, "speed_km_per_s": 1.4, "lifetime_ps": 32, "percent_of_heat": 1.2}], "heat_capacity_weighted_anharmonic_linewidth_percent_of_frequency": 4.8, "that_linewidth_without_four_phonon_scattering_percent": 3.2, "cubic_forces_at_classical_thermal_displacements_percent_of_harmonic": 27, "four_phonon_percent_of_heat_carrying_phonons_scattering": 21, "tunnelling_percent_of_conductivity": 13}, "structure": {"cell": {"a": 14.289, "b": 3.916, "c": 17.631, "beta": 104.96}, "sites": [["Ti", "4i", 0.2357, 0, 0.2598], ["Ge", "4i", 0.2203, 0, 0.4066], ["Te", "4i", 0.0893, 0, 0.1163], ["Te", "4i", 0.1281, 0, 0.6545], ["Te", "4i", 0.1831, 0, 0.8202], ["Te", "4i", 0.3456, 0, 0.9812], ["Te", "4i", 0.3746, 0, 0.5361], ["Te", "4i", 0.4149, 0, 0.7459]], "relaxed_in": "r²SCAN+rVV10", "starting_structure": "a calculated one from the Materials Project"}, "ground_state": {"method": "r²SCAN+rVV10", "program": "dft", "energy_above_hull_meV_per_atom": 0, "magnetic_order": "none"}, "notes_on_the_results": {"notes": ["Across weak bonds the value is the least sure: in three layered crystals, other random supercells moved it by 11 to 24%, and the ratio of the best direction to the worst by up to 37%. The middle principal value, 0.41, may be too high, since 28% of it is tunnelling between modes, which this method overestimates across weakly bound chains or molecules.", "The conductivity would be 31% higher without four-phonon scattering, and 5% lower in the relaxation-time approximation.", "Our own correction for the longest sound waves, which phono3py's mesh samples poorly, gives 9% of the conductivity.", "The grains' walls are taken to scatter every phonon. The conductivity in grains includes 0.11 W/(m K) of tunnelling, which was calculated again with the walls' scattering added to the modes' widths. The values by axis within one grain include tunnelling.", "Tunnelling isn't calculated again for the mean values without four-phonon scattering and with one isotope of each element, but is held at 0.11 W/(m K).", "By the fitted force constants, the lowest optical mode at Γ is 23 cm⁻¹, with 90% of its kinetic energy on Te (30% on Te4 and 18% on Te5); and the lowest mode of the waves that double the cell, at q = (0, 0, 1/2), is 12 cm⁻¹, moving the atoms mostly along a, with 96% of its kinetic energy on Te (36% on Te4 and 24% on Te1). Under 40 cm⁻¹ the fit can be off by tens of cm⁻¹, and can hide a weak instability. A mode can be low because its atoms are heavy, so these shares needn't show which atom is held most loosely.", "At 600 K its phonons are strongly damped. Heat then also shifts their frequencies, which is left out, and can change the value by a third or more.", "A separate calculation of its harmonic spectrum, by frozen waves, found no imaginary mode at its own wavevectors.", "The remaining notes are on the crystal's structure and ground state.", "In r²SCAN+rVV10, a gap as narrow as this crystal's is often half the real one, or less."]}, "run_times": {"this_property": ["Drawing of randomly displaced supercells: 1 s on 4 vCPUs (AMD EPYC).", "r²SCAN+rVV10 single point, 90 runs: from 34 s (80 atoms, 2×2×2 k-mesh) to 94 s (80 atoms, 20 k-points) on 16 vCPUs (AMD EPYC), summing to 91 min.", "r²SCAN DFPT permittivity and Born charges with their ground state (16 atoms, 90 k-points, 240-point k-mesh for the density and further k-points of its own for the field's response): 4.0 min on 16 vCPUs (AMD EPYC).", "phono3py and FourPhonon, phonon Boltzmann transport with three-phonon scattering and randomly sampled four-phonon processes, after a fit of force constants to given forces (16 atoms, 450 three-phonon q-points): 5.3 min on 16 vCPUs (AMD EPYC).", "Together these used 27 vCPU-hours."]}}